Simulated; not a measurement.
{"what": "Modifying a surface, as before an etch: added HF, on a rearranged form of bare β-Ga₂O₃(010)", "coverage": "21 HF molecules in the cell, which is 15.3 per nm², or 21/2 for each (1×1) cell of the unreconstructed face", "series": "The coverage changes, through 1, 4, 7, 10, 14 and 21 in the cell.", "method": "Plane-wave PAW DFT in our DFT code, with a smooth cutoff centred on 570 eV, a Γ-centred 2×2 mesh, a dipole correction, and Gaussian smearing of 0.02 eV, extrapolated to zero. Slabs and gases were relaxed in r²SCAN+rVV10. RPBE, rev-vdW-DF2 and HSE06 are single points on the r²SCAN+rVV10 structures and lattice, and of those only rev-vdW-DF2 has dispersion. The cell keeps the untreated lattice, so a modified layer can be strained. Energies have no zero-point, thermal or spin–orbit terms, and none is a barrier. Each slab's energy had a search for lower electronic states, spin-polarised ones included (a lighter one in HSE06). Each gas is the lowest of a few shapes, in each functional's own lowest spin, which needn't be the measured ground state.", "starting_surface": "Ga₄₈O₇₂, over 137.4 Å². The slab was cut from the bulk crystal, with 6 planes, of which the lowest 2 are held. Its back is bare and relaxed. All that, and any count in its name, describes the surface as it was first made. A further search with nothing added, on learned potentials and then in DFT, found a rearranged form, which is the start here. Its energy against the first, in eV a cell, is -1.19 in r²SCAN+rVV10, -2.11 in RPBE and -1.30 in rev-vdW-DF2. Back bonds broken: 10 Ga–O. New ones: 14 Ga–O. Atoms other than H, N, O, S and halogens that lie over 1.2 Å from the first places that they best match: 4 Ga (up to 4.7 Å). Its top, from which heights count, lies 1.4 Å above the first form's. A real surface needn't have this form.", "search": "Basin hopping with short anneals, on the learned potentials PET-MAD-XS and PET-MAD-S (1.6), which have no spin, tried 13,592 structures, with the added atoms on the surface, in its bonds and beneath it. From the lowest, 400 more were tried on another learned potential. The lowest from a search that began on the surface as it was first made was a start and a candidate too. The lowest structures with other added elements were also tried here, first on a learned potential. The surface's own atoms could move, but none was added or lost. A structure didn't count if a molecule had come off (but for a hydride that hydrogen bonds hold), if two like added atoms had bonded, if one lay among the held atoms, or if it stood over 6 Å above the starting top. DFT calculated 22 of them and relaxed 15, with PET-MAD-S choosing the optimiser's steps. The lowest in this cell needn't be the real surface's form, nor one that it can reach.", "known_errors": "This surface's values haven't been checked against measurements. On elemental metals, r²SCAN+rVV10 overbound 14 measured adatoms by a mean 12% of their bonds (0.41 eV), and RPBE erred by 5%. Against nine measured enthalpies of reactions among main-group gases, the bare electronic energies were off by a mean 2% (0.16 eV) in r²SCAN+rVV10, 8% in RPBE, 5% in rev-vdW-DF2 and 2% in HSE06. Against four of tungsten's fluorides, which also lack spin–orbit coupling, r²SCAN+rVV10 overbound by a mean 7% (0.9 eV). Removal energies haven't been checked against measurements, and aren't etch rates. They can jump by several eV between coverages, with how well the hole heals. Of about 1,600 whose remaining atoms another calculation also reached, a fifth were over 10% lower with the rest in its lowest known form. RPBE's removal energies can be far below the others'. In one test each on Si, TiN and HfO₂, relaxing the slabs in RPBE at its own volume raised them by 1, 5 and 19% (up to 0.65 eV), which closed under a fifth of that difference. A second search, twice as hard and from another seed, ended over 0.05 eV a cell above or below the first in 3 of 78 plain overlayers, and in 33 of 76 rebuilt layers. Those 33 differed by a median 3% of the mean reaction energy (0.04 eV), and four by over 10%. On the same structures and one k-point, VASP differed from our DFT code by a mean 0.7% in both 173 reaction energies (0.01 eV) and 100 removal energies (0.03 eV). Lower structures can still have been missed. A rebuilt layer's shift of levels depends on the structure that its search ended in, which all the methods share. In 76 such layers a second search moved it by a mean 22% (0.24 eV) in r²SCAN+rVV10, and by up to 2 eV, with a change of sign. It moved 78 plain overlayers' shifts by a mean 4%, and seven of those by 0.05 to 0.5 eV.", "lowest_structure_in_r²SCAN+rVV10": "Back bonds broken in the cell: 19. Added atoms that lie beneath a neighbour, other than H on N, O or a halogen: 0. Atoms other than H, N, O, S and halogens that lie over 1.2 Å from the starting places that they best match: 3 Ga (up to 2.8 Å; 1 lifted by over 1.5 Å, and at most 1.9). Still whole: 1 of the 21 HF. New bonds among the surface's own atoms: 1 Ga–O. These changes count from the rearranged start. Of the back bonds of the surface as it was first made it breaks fewer (18), so some may only undo that rearrangement. Formed, and still on the surface: 5 H₂O (2 bonded to an atom of the surface) and 2 H₃O⁺.", "reaction_energies_eV (negative is downhill)": [{"reaction": "HF(g) → HF(surface, split or whole)", "mean_from_the_starting_surface": {"r²SCAN+rVV10": -1.46, "RPBE": -0.85, "rev-vdW-DF2": -1.23, "HSE06": -1.19}, "methods_on_its_sign": "they agree", "mean_from_14_to_21_in_the_cell": {"r²SCAN+rVV10": -0.84, "RPBE": -0.53, "rev-vdW-DF2": -0.74, "HSE06": -0.65}}], "taking_off_an_atom": {"about": "The energy to take one atom of the surface into the gas, alone or with ligands from within 5 Å. PET-MAD-S ranked up to 12 unlike atoms that have enough within that reach, mostly with only their own and the nearest others, and DFT relaxed what the easiest of those left behind. That had no further search, so each value is an upper bound on its reaction's energy in this cell. A lone atom was taken from a modified site. Bonds and moves are net changes, since a like atom can drop into the hole. Only these products were tried.", "from_this_surface": [{"leaves_as": "GaF₃(g)", "its_unpaired_electrons_in_r²SCAN+rVV10": 0, "energy_eV": {"r²SCAN+rVV10": 3.01, "RPBE": 1.11, "rev-vdW-DF2": 2.36, "HSE06": 2.02}, "methods_on_the_sign": "they agree", "bonds_cut": {"Ga–O": 1, "Ga–F": 3}, "its_ligands": "It had 3 of its 3 ligands, but by the net change it left 1 of those behind, and took 1 from other atoms.", "atoms_tried": 4, "largest_move_of_the_rest_Å": 3.8}, {"leaves_as": "H₂O(g)", "its_unpaired_electrons_in_r²SCAN+rVV10": 0, "energy_eV": {"r²SCAN+rVV10": 0.86, "RPBE": 0.52, "rev-vdW-DF2": 0.83, "HSE06": 0.66}, "methods_on_the_sign": "they agree", "its_ligands": "It had 2 of its 2 ligands already.", "atoms_tried": 7, "largest_move_of_the_rest_Å": 0.42}]}, "the_modified_layer": {"about": "All in r²SCAN+rVV10, as means over each group. For the surface's own atoms, two numbers are the values before and after the modification. Bonds are judged by distance. A back bond joins two of the starting surface's atoms, other than H and terminal groups, and counts as broken once it's 25% longer or another atom has gone into it. ICOHP (more negative for a stronger covalent bond, and not a bond energy) and the bond order ICOBI come from our DFT code's own, still provisional projection, and compare only between bonds of the same elements. Bader's charges are left out where their basins are in doubt. Löwdin's depend on the projection, and show only trends.", "added_atoms": [{"atoms": "12 F, bonded to 2 Ga", "height_over_those_Å": 0.65, "Bader_charge_e": -0.76, "Löwdin_charge_e": -0.45, "F–Ga": {"length_Å": 1.937, "range_Å": [1.83, 2.04], "ICOHP_eV": -4.35, "ICOBI": 0.37}}, {"atoms": "8 F, bonded to 1 Ga", "height_over_those_Å": 1.3, "Bader_charge_e": -0.77, "Löwdin_charge_e": -0.5, "F–Ga": {"length_Å": 1.835, "range_Å": [1.8, 1.9], "ICOHP_eV": -5.95, "ICOBI": 0.51}}, {"atoms": "1 F, bonded to 1 H", "height_over_those_Å": 0.33, "Bader_charge_e": -0.77, "Löwdin_charge_e": -0.46, "F–H": {"length_Å": 1.009, "ICOHP_eV": -8.08, "ICOBI": 0.54}}, {"atoms": "20 H, bonded to 1 O", "height_over_those_Å": 0.08, "Bader_charge_e": 0.66, "Löwdin_charge_e": 0.42, "H–O": {"length_Å": 0.99, "range_Å": [0.96, 1.04], "ICOHP_eV": -9.0, "ICOBI": 0.72}}, {"atoms": "1 H, bonded to 1 F", "height_over_those_Å": -0.33, "Bader_charge_e": 0.75, "Löwdin_charge_e": 0.47, "H–F": {"length_Å": 1.009, "ICOHP_eV": -8.08, "ICOBI": 0.54}}], "lowest_and_highest_added_atom_over_the_starting_top_Å": [-2.36, 2.45], "mean_distance_to_the_nearest_like_added_atom_Å": {"H": 1.81, "F": 2.65}, "the_surface's_atoms": [{"atoms": "3 Ga, bonded to 1 F of the added atoms", "rise_Å": 0.03, "Bader_charge_e": [1.96, 2.04], "change_of_Löwdin_charge_e": 0.02, "back_bonds_an_atom": {"before": 4.7, "kept": 4.3, "broken": 0.3}, "kept_back_bonds": {"to": "O", "length_Å": [1.915, 1.934], "ICOHP_eV": [-5.1, -5.0], "ICOBI": [0.52, 0.488]}}, {"atoms": "5 Ga, bonded to 2 F of the added atoms", "rise_Å": -0.01, "Bader_charge_e": [1.96, 2.09], "change_of_Löwdin_charge_e": 0.04, "back_bonds_an_atom": {"before": 5.0, "kept": 4.0, "broken": 1.0}, "kept_back_bonds": {"to": "O", "length_Å": [1.959, 1.955], "ICOHP_eV": [-4.66, -4.66], "ICOBI": [0.489, 0.448]}}, {"atoms": "1 Ga, bonded to 3 F of the added atoms", "rise_Å": -0.02, "Bader_charge_e": [1.95, 2.09], "change_of_Löwdin_charge_e": 0.07, "back_bonds_an_atom": {"before": 5.0, "kept": 3.0, "broken": 2.0}, "kept_back_bonds": {"to": "O", "length_Å": [2.024, 1.964], "ICOHP_eV": [-4.05, -4.56], "ICOBI": [0.434, 0.453]}}, {"atoms": "3 Ga, bonded to 4 F of the added atoms", "rise_Å": 0.32, "Bader_charge_e": [1.9, 2.14], "change_of_Löwdin_charge_e": 0.11, "back_bonds_an_atom": {"before": 4.0, "kept": 1.3, "broken": 2.7, "new": {"O": 0.3}}, "kept_back_bonds": {"to": "O", "length_Å": [1.908, 1.93], "ICOHP_eV": [-4.58, -4.86], "ICOBI": [0.483, 0.479]}}, {"atoms": "1 lifted Ga, bonded to 4 F of the added atoms", "rise_Å": 1.88, "Bader_charge_e": [1.93, 2.13], "change_of_Löwdin_charge_e": 0.12, "back_bonds_an_atom": {"before": 4.0, "kept": 1.0, "broken": 3.0}, "kept_back_bonds": {"to": "O", "length_Å": [1.869, 1.864], "ICOHP_eV": [-6.25, -5.67], "ICOBI": [0.718, 0.597]}}, {"atoms": "4 O, bonded to 1 H of the added atoms", "rise_Å": -0.04, "Bader_charge_e": [-1.31, -1.3], "change_of_Löwdin_charge_e": 0.06, "back_bonds_an_atom": {"before": 3.0, "kept": 2.0, "broken": 1.0}, "kept_back_bonds": {"to": "Ga", "length_Å": [1.91, 1.903], "ICOHP_eV": [-5.41, -5.31], "ICOBI": [0.556, 0.51]}}, {"atoms": "2 O, bonded to 2 H of the added atoms", "rise_Å": -0.16, "Bader_charge_e": [-1.21, -1.26], "change_of_Löwdin_charge_e": 0.13, "back_bonds_an_atom": {"before": 2.0, "kept": 1.0, "broken": 1.0}, "kept_back_bonds": {"to": "Ga", "length_Å": [1.82, 1.967], "ICOHP_eV": [-7.06, -4.64], "ICOBI": [0.828, 0.444]}}, {"atoms": "3 lifted O, bonded to 2 H of the added atoms", "rise_Å": 3.07, "Bader_charge_e": [-1.29, -1.19], "change_of_Löwdin_charge_e": 0.06, "back_bonds_an_atom": {"before": 3.0, "kept": 0.0, "broken": 3.0}}, {"atoms": "1 O, bonded to 3 H of the added atoms", "rise_Å": 0.72, "Bader_charge_e": [-1.21, -1.25], "change_of_Löwdin_charge_e": 0.21, "back_bonds_an_atom": {"before": 2.0, "kept": 0.0, "broken": 2.0}}, {"atoms": "1 lifted O, bonded to 3 H of the added atoms", "rise_Å": 2.63, "Bader_charge_e": [-1.21, -1.25], "change_of_Löwdin_charge_e": 0.2, "back_bonds_an_atom": {"before": 2.0, "kept": 0.0, "broken": 2.0}}], "broken_back_bonds_in_the_cell": 19, "held_by_hydrogen_bonds_alone": {"H₂O": 3, "H₃O⁺": 2, "HF": 1}}, "levels_eV": {"about": "The edges are the highest filled and lowest empty levels on the mesh, from the vacuum over the top face. The whole slab's are often states of its untreated back, so the upper half's take only levels with a third or more of their weight above about the starting slab's middle, and can jump by 1 eV or more as a level crosses that share. They are a thin slab's, which may be surface states, and aren't the bulk's ionisation energy or electron affinity.", "edges": {"r²SCAN+rVV10": {"before": {"whole_slab": [-7.34, -5.38], "upper_half": [-7.34, -4.66]}, "after": {"whole_slab": [-7.08, -4.86], "upper_half": [-8.08, -3.54]}}, "HSE06": {"before": {"whole_slab": [-8.12, -5.04], "upper_half": [-8.12, -4.31]}, "after": {"whole_slab": [-7.98, -4.57], "upper_half": [-9.0, -3.23]}}}, "rise_of_the_vacuum_level_over_the_held_atoms'_potential": {"r²SCAN+rVV10": -0.42, "RPBE": -0.39, "rev-vdW-DF2": -0.41, "HSE06": -0.36}}, "other_structures": {"others_that_r²SCAN+rVV10_relaxed_to_within_0.01_to_0.2_eV_a_cell": 6, "some_with_other_sites_or_bonds (which needn't be the next lowest)": [{"r²SCAN+rVV10_energy_above_this_one_eV_a_cell": 5.51, "added_atoms": "11 H bonded to 1 F; 9 H bonded to 1 O; 8 F bonded to 1 Ga; 7 F bonded to 1 Ga and 1 H; 6 F bonded to 1 H; 1 H bonded to 2 F. Broken bonds of the surface's own: 0."}]}, "structure": {"about": "Relaxed in r²SCAN+rVV10, in Cartesian Å, and without its 60 deepest atoms.", "cell": [[11.595, 0.0, 0.0], [-2.913, 11.854, 0.0], [0.0, 0.0, 27.0]], "added": ["H 4.40 3.37 13.61", "F 0.60 3.54 13.48", "H 5.95 3.13 13.32", "H 5.43 4.68 13.31", "H 2.39 2.88 13.21", "H 0.46 4.49 13.15", "H 9.78 6.34 13.07", "F 0.29 5.71 12.64", "F 6.46 1.93 12.62", "H 3.44 1.89 12.59", "F 5.55 5.96 12.54", "H 0.11 2.54 12.41", "H 6.07 10.97 12.37", "F 2.88 6.01 12.29", "F 9.06 1.17 12.21", "H 4.94 9.96 12.18", "H 10.46 1.54 12.04", "H 9.45 5.47 11.86", "H 6.65 8.90 11.68", "H 7.04 7.34 11.67", "H 9.61 7.46 11.42", "F 7.48 3.77 11.09", "F 1.16 7.84 11.04", "F 4.08 0.42 11.02", "F 1.57 4.04 10.97", "F 4.26 4.03 10.97", "F 10.04 4.04 10.96", "F 4.35 7.91 10.92", "F 6.90 0.07 10.88", "H -0.05 1.90 10.88", "H 9.33 8.87 10.57", "H 3.09 1.35 10.09", "F 8.57 5.92 9.62", "F 2.65 10.06 9.61", "F 5.80 1.92 9.52", "F 8.63 10.07 9.50", "F 5.90 9.88 9.45", "F 0.04 9.81 9.43", "F -0.11 1.81 9.41", "H -1.69 11.29 8.89", "H 10.34 0.54 8.87", "H 4.99 11.50 8.80"], "others": ["O 5.34 3.79 13.78", "O 3.26 2.46 13.35", "O 5.86 10.03 12.46", "O 9.17 6.30 12.32", "O -0.15 1.73 11.88", "Ga 7.63 1.84 11.26", "Ga 1.34 5.94 11.13", "Ga 4.39 5.96 11.13", "O 7.01 8.14 11.11", "O -1.59 8.23 10.87", "Ga 5.35 0.08 9.80", "O 2.87 5.89 9.78", "O 5.70 6.04 9.75", "O 0.05 6.02 9.74", "Ga 8.81 3.89 9.63", "Ga -0.16 7.91 9.61", "O 8.46 2.00 9.60", "O 2.62 2.04 9.58", "Ga 5.74 7.94 9.58", "Ga 2.95 3.88 9.57", "Ga 5.77 4.91 8.31", "Ga -0.02 4.89 8.31", "Ga 2.90 7.00 8.29", "O 4.29 11.82 8.20", "O 1.46 11.81 8.19", "O 7.13 8.03 8.19", "Ga 1.34 1.87 8.18", "Ga 8.68 7.04 8.18", "O 7.34 3.93 8.18", "O 1.32 7.99 8.17", "O 1.53 3.86 8.16", "Ga 7.37 9.98 8.16", "Ga 7.24 1.97 8.14", "O 4.19 3.99 8.13", "O 9.96 4.05 8.12", "O 4.47 7.94 8.12", "O 10.01 0.03 8.10", "O -1.45 11.80 8.10", "O -1.32 7.87 8.08", "Ga 1.45 9.92 8.08", "O 2.83 5.98 6.73", "O 5.84 5.92 6.73", "Ga 4.34 1.05 6.71", "O 5.95 1.94 6.71", "O 0.05 5.87 6.71", "O 8.59 6.00 6.67", "O 0.14 1.97 6.66", "O 2.77 2.05 6.66", "O 5.91 9.80 6.65", "O 2.75 9.84 6.65", "O 8.54 9.86 6.65", "O 8.57 2.10 6.63", "Ga 4.31 10.76 6.63", "Ga 2.99 4.06 6.61", "O 0.11 9.76 6.60", "Ga 8.78 4.10 6.60", "Ga 10.14 1.12 6.60", "Ga -1.47 10.74 6.59", "Ga 5.64 7.81 6.59", "Ga -0.10 7.76 6.58"]}, "run_times": ["r²SCAN+rVV10 relaxation of the starting surface in our DFT code, with other functionals' single points, 2 runs (120 atoms): 892 to 924 s each on 16 vCPUs (AMD EPYC, Intel Xeon 6975P-C).", "r²SCAN+rVV10 relaxations of a gas in our DFT code, with other functionals' single points, 3 runs (2 to 4 atoms): 88 to 1,851 s each on 8 vCPUs (AMD EPYC, Intel Xeon).", "relaxations with the treatment undone, on the learned potential PET-MAD-S (1.6): 38 s on 16 vCPUs (AMD EPYC).", "HSE06 single points in our DFT code, from r²SCAN+rVV10's states, 2 runs (120 to 159 atoms): 2,570 to 3,687 s each on 32 vCPUs (Intel Xeon).", "basin hopping on the learned potentials PET-MAD-XS and PET-MAD-S (1.6), 3 runs (162 atoms): 6,503 to 11,778 s each on 16 vCPUs (AMD EPYC).", "random changes to structures, with no calculation, 2 runs: 10 s each on 4 vCPUs (AMD EPYC, Intel Xeon).", "relaxations with a learned potential, and not DFT, 4 runs (162 atoms): 3 to 46 s each on one shared H100.", "r²SCAN+rVV10 relaxations of a coverage's candidates in our DFT code, with other functionals' single points (162 atoms): 7,143 s on 16 vCPUs (Intel Xeon).", "r²SCAN+rVV10 relaxations of the surfaces that products leave behind, in our DFT code, with other functionals' single points (158 atoms): 4,067 s on 16 vCPUs (AMD EPYC)."]}